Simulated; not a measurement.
{"formula": "B2TeO6", "space_group": "P2_1/c", "property": "orbital make-up of the electronic states", "method": {"name": "r²SCAN, with Löwdin's projections of the states", "program": "our DFT code", "known_error": "In our tests on 61 crystals, our DFT code and VASP agreed within 0.05 eV on a centre and 1 point on a share nine times in ten, but another choice of orbitals often changes a share by 10 to 60% of itself, and typically moves a centre by 0.1 eV, or by 0.3 for an early metal's d and 0.7 for a metal's p."}, "notes": ["Our DFT code projects the states on free atoms' orbitals, made orthogonal by Löwdin's method, and our own script averages over energy, so counts and shares are approximate.", "A shell's centre is the mean energy of the middle 80% of its filled states, over all its element's atoms, and its marks are the means around their 10% and 90% points. Its count includes its share of the bonds, so a formally empty shell has one too.", "What a shell has below the lowest energy that is counted, as in the 2s bands of N, O and F, is left out, so its count can be short.", "Energies are from the valence-band top, and states are counted down to −12 eV, or −17 for Te 5s. A shell may have gaps between its marks, so its centre is a mean and needn't be a level. Weight in a distant band can pull a mark far out, and the centre too.", "The shares of the highest filled and the lowest empty state are means over any states that are degenerate with them. Those within 0.3 eV can differ, since a flatter band nearby can outweigh that state.", "The rest of the states lies in shells that aren't named, such as most elements' outer s, or in no orbital, as between the atoms.", "These states are calculated without spin–orbit coupling, which would split Te 5p.", "The remaining notes are on the crystal's structure and ground state.", "The gap in r²SCAN is typically 20 to 30% too narrow, by our tests."], "structure": {"cell": {"a": 5.195, "b": 8.737, "c": 11.064, "beta": 101.9}, "sites": [["B", "4e", 0.0004, 0.2213, 0.1151], ["B", "4e", 0.4483, 0.6238, 0.1364], ["Te", "4e", 0.4349, 0.7083, 0.8674], ["O", "4e", 0.0789, 0.6314, 0.8612], ["O", "4e", 0.2161, 0.6235, 0.4048], ["O", "4e", 0.2493, 0.1739, 0.1156], ["O", "4e", 0.3557, 0.7441, 0.1944], ["O", "4e", 0.4395, 0.0202, 0.6846], ["O", "4e", 0.4428, 0.1507, 0.4641]], "relaxed_in": "r²SCAN", "starting_structure": "a calculated one from the Alexandria database"}, "values": {"filled_shells": {"B 2p": {"electrons_per_atom": 1.0, "centre_eV": -4.22, "lower_mark_eV": -7.5, "upper_mark_eV": -2.3}, "Te 5s": {"electrons_per_atom": 0.8, "centre_eV": -10.32, "lower_mark_eV": -11.0, "upper_mark_eV": -5.8}, "Te 5p": {"electrons_per_atom": 1.3, "centre_eV": -6.1, "lower_mark_eV": -7.6, "upper_mark_eV": -2.7}, "O 2p": {"electrons_per_atom": 4.9, "centre_eV": -2.62, "lower_mark_eV": -6.8, "upper_mark_eV": -0.3}}, "shares_within_0.3_eV_of_the_valence_band_top_percent": {"O 2p": 98, "the rest": 2}, "shares_within_0.3_eV_of_the_conduction_band_bottom_percent": {"O 2p": 43, "Te 5s": 37, "B 2p": 5, "Te 5p": 1, "the rest": 14}, "shares_of_the_highest_filled_state_percent": {"O 2p": 98, "the rest": 2}, "shares_of_the_lowest_empty_state_percent": {"O 2p": 39, "Te 5s": 35, "B 2p": 1, "the rest": 24}}, "ground_state": {"method": "r²SCAN", "program": "our DFT code", "energy_above_hull_meV_per_atom": 114, "magnetic_order": "none"}, "run_times": {"this_property": ["Our DFT code, r²SCAN single point with density of states (36 atoms, 45 k-points, 385-point k-mesh for the density of states): 62 s on 16 vCPUs (AMD EPYC)."]}}